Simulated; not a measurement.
{"material": "amorphous C₆₃H₁₈Si₁₃N₆ at 2.643 g/cm³", "family": "covalent amorphous films", "design": {"base": "C", "second": "H", "second_percent": 18, "third": "Si", "third_percent": 13, "fourth": "N", "fourth_percent": 6, "packing": 93}, "nominal_atomic_percent": {"C": 63.0, "H": 18.0, "N": 6.0, "Si": 13.0}, "method": "One cell of this glass, which learned potentials quenched from the melt and DFT then relaxed. One cell's values scatter about the glass's. Springs hindered gas molecules from forming while it was hot, and where there is Si they also hinder any O from bonding to C or H. The density is an input. So fast a quench leaves far more dangling bonds than a real film has, and the composition may really crystallise or unmix. VASP then calculated the cells in r²SCAN+rVV10 at one k-point, without spin. A cell counts as relaxed if no force is over 0.15 eV/Å. A learned potential proposes how the ions follow a strain or a field, and directions in which it slides are pinned. That can leave one cell's modulus a fifth too high. The moduli are Voigt's averages, an upper bound. Neighbours are counted within 0.4 Å of the sum of their covalent radii but not across four-membered rings, and their means are over the atoms other than hydrogen. The mean bond length averages each kind of bond's median, and leaves out bonds to hydrogen. The formation energy is from the elements' crystals and molecules, whose runs had their own cutoff and k-meshes, with no correction. The electrons' responses are plain r²SCAN's. The spectrum is of independent electrons on a finer mesh, with the empty bands raised by HSE06's shift. The index is at 633 nm, from ε∞ in a finite field, with that spectrum's dispersion. A defect's absorption can pull a cell's index below √ε∞.", "check_against_measurements": {"summary": "Against measurements on deposited films, at their measured densities, this method's mean error, and its root-mean-square error in a change, were: Young's modulus 15% high and 31% (9 cases, and 4 with no value); index 31% high and 76% (10 cases, and 7 with no value); dielectric constant κ 4% low and 23% (13 cases, and 1 with no value). Over amorphous materials of all sorts, they were 1% high and 2% for 50 bond lengths, and 1% high and 13% for 53 coordination numbers. The index did no better than predicting no change. No formation energy or thermal conductivity was compared.", "properties": {"Young's modulus": {"bar": "missed, with an error in a change of 31%, against a bar of 22% and 143% for predicting no change", "least_change_taken_as_resolved": "37%"}, "dielectric constant κ": {"bar": "missed, with an error in a change of 23%, against a bar of 15% and 40% for predicting no change", "least_change_taken_as_resolved": "27%"}, "mean bond length": {"bar": "missed, with an error in a change of 2.7% among films, against a bar of 2% and 22% for predicting no change", "least_change_taken_as_resolved": "4%"}, "mean coordination number": {"bar": "missed, with an error in a change of 13% (15% among films), against a bar of 10% and 69% for predicting no change", "least_change_taken_as_resolved": "17%"}}, "failed": {"refractive index": "an error in a change of 76%, against a bar of 3.5% and 18% for predicting no change"}}, "atoms_in_the_cell": {"C": 73, "H": 21, "N": 7, "Si": 15}, "density_g_per_cm3": 2.643, "youngs_modulus_gpa": 296.909, "mean_coordination": 3.526, "mean_bond_length_angstrom": 1.617, "formation_energy_ev_per_atom": 0.272, "pressure_gpa": 10.628, "bulk_modulus_gpa": 207.248, "shear_modulus_gpa": 117.706, "hse06_gap_between_levels_at_gamma_ev": 0.368, "failures": ["It gave no response to a field. Its ε∞ was very uneven or far too large, as a level in the gap can make it, and is left out."], "structure_from_the_learned_potential": {"cubic_cell_side_angstrom": 9.621, "positions_angstrom": {"C": [[6.844, 6.472, 3.304], [2.26, 8.083, 7.194], [2.838, 7.752, 1.09], [6.93, 6.605, 1.802], [4.156, 0.014, 7.612], [3.746, 1.044, 8.624], [0.128, 4.191, 6.004], [7.538, 6.706, 7.195], [3.494, 9.157, 3.344], [0.628, 0.456, 6.684], [1.986, 6.624, 6.57], [6.643, 0.61, 9.206], [1.361, 3.879, 5.197], [9.381, 2.018, 5.181], [7.022, 5.459, 9.228], [9.196, 6.249, 4.686], [8.957, 5.396, 5.705], [4.706, 0.146, 3.212], [8.825, 3.06, 5.806], [7.464, 9.057, 7.234], [3.781, 3.268, 7.628], [6.883, 5.354, 1.059], [4.193, 0.463, 6.236], [7.777, 4.158, 1.578], [7.625, 7.923, 6.495], [7.429, 4.287, 7.217], [6.759, 1.833, 8.474], [8.68, 4.444, 2.785], [7.351, 1.864, 7.224], [1.877, 4.662, 1.747], [1.872, 9.338, 6.407], [7.072, 9.049, 8.59], [8.715, 1.539, 2.35], [1.553, 8.006, 8.553], [6.212, 0.595, 0.908], [2.809, 1.041, 1.364], [1.362, 6.543, 8.915], [6.662, 9.021, 4.471], [5.2, 1.21, 5.554], [7.639, 0.654, 6.441], [4.074, 5.48, 5.797], [3.012, 2.262, 8.071], [2.793, 5.825, 5.568], [9.371, 0.899, 1.059], [1.872, 5.657, 7.788], [7.972, 6.977, 4.212], [3.123, 7.845, 3.964], [2.34, 0.326, 2.706], [9.504, 9.0, 1.333], [9.067, 0.643, 5.72], [6.853, 4.281, 8.487], [1.983, 5.155, 4.518], [5.762, 1.96, 1.418], [7.721, 3.057, 6.657], [1.559, 2.339, 8.29], [3.004, 0.341, 0.084], [7.208, 6.683, 8.581], [6.032, 9.184, 3.204], [6.757, 7.825, 1.126], [6.385, 9.067, 1.763], [1.579, 7.624, 3.831], [6.993, 7.855, 9.315], [3.603, 8.375, 8.027], [0.929, 6.23, 3.995], [2.847, 0.481, 5.751], [6.401, 3.071, 9.034], [0.951, 2.552, 4.429], [7.859, 5.469, 6.619], [0.605, 1.403, 7.65], [2.782, 8.553, 9.392], [1.025, 3.487, 1.309], [7.507, 8.004, 5.012], [6.577, 0.675, 5.289]], "H": [[0.303, 6.391, 9.1], [4.607, 1.528, 9.07], [9.059, 9.481, 4.971], [7.044, 1.422, 4.642], [3.49, 7.844, 4.984], [3.797, 7.933, 1.567], [4.819, 2.979, 7.491], [0.639, 8.586, 8.599], [1.0, 6.79, 6.163], [9.224, 1.762, 7.867], [1.109, 8.303, 4.55], [9.292, 8.405, 0.454], [6.013, 7.148, 3.564], [8.18, 4.623, 3.715], [8.717, 8.719, 2.031], [2.16, 3.566, 5.88], [4.264, 7.519, 7.948], [3.674, 7.053, 3.452], [5.635, 5.729, 6.991], [8.681, 1.001, 0.223], [8.693, 0.779, 3.124]], "N": [[5.533, 3.075, 0.467], [3.987, 5.402, 9.59], [4.865, 4.565, 5.1], [4.567, 4.973, 2.569], [4.653, 5.942, 6.981], [3.56, 2.677, 3.606], [6.402, 3.248, 3.801]], "Si": [[0.724, 4.12, 7.84], [2.35, 1.438, 4.207], [5.103, 4.718, 0.994], [4.246, 1.636, 2.299], [1.428, 8.438, 2.169], [5.864, 4.907, 3.729], [7.171, 2.599, 2.385], [0.137, 2.949, 2.833], [9.2, 4.229, 0.307], [2.502, 6.018, 0.654], [3.037, 4.405, 3.125], [3.599, 5.029, 7.987], [5.014, 2.83, 4.773], [1.324, 1.893, 0.533], [0.333, 5.702, 2.274]]}}, "structure_relaxed_by_dft": {"cubic_cell_side_angstrom": 9.621, "positions_angstrom": {"C": [[6.842, 6.482, 3.312], [2.216, 8.076, 7.156], [2.843, 7.749, 1.061], [6.943, 6.609, 1.82], [4.204, 0.002, 7.603], [3.836, 1.04, 8.639], [0.118, 4.183, 6.017], [7.552, 6.704, 7.216], [3.504, 9.154, 3.336], [0.642, 0.485, 6.659], [1.983, 6.614, 6.56], [6.639, 0.612, 9.231], [1.368, 3.859, 5.215], [9.353, 2.03, 5.175], [7.059, 5.454, 9.255], [9.199, 6.248, 4.702], [8.959, 5.4, 5.72], [4.693, 0.185, 3.233], [8.778, 3.074, 5.771], [7.474, 9.059, 7.256], [3.849, 3.247, 7.616], [6.913, 5.36, 1.088], [4.182, 0.432, 6.242], [7.78, 4.166, 1.614], [7.653, 7.924, 6.513], [7.408, 4.293, 7.223], [6.76, 1.83, 8.498], [8.69, 4.462, 2.809], [7.345, 1.872, 7.234], [1.892, 4.677, 1.733], [1.834, 9.294, 6.326], [7.06, 9.044, 8.604], [8.714, 1.54, 2.36], [1.522, 8.005, 8.521], [6.171, 0.588, 0.924], [2.786, 1.025, 1.332], [1.347, 6.538, 8.896], [6.633, 9.033, 4.499], [5.185, 1.248, 5.63], [7.639, 0.656, 6.459], [4.068, 5.486, 5.78], [3.081, 2.243, 8.084], [2.782, 5.823, 5.557], [9.351, 0.924, 1.054], [1.889, 5.659, 7.778], [7.954, 6.978, 4.249], [3.141, 7.819, 3.928], [2.33, 0.313, 2.686], [9.487, 9.02, 1.31], [9.053, 0.653, 5.739], [6.868, 4.28, 8.509], [1.963, 5.14, 4.521], [5.746, 1.949, 1.435], [7.686, 3.059, 6.647], [1.622, 2.326, 8.309], [3.079, 0.312, 0.087], [7.214, 6.683, 8.597], [6.022, 9.198, 3.23], [6.756, 7.823, 1.147], [6.358, 9.051, 1.784], [1.587, 7.616, 3.823], [6.995, 7.854, 9.329], [3.578, 8.377, 7.985], [0.919, 6.218, 3.986], [2.847, 0.391, 5.696], [6.419, 3.067, 9.057], [0.956, 2.558, 4.457], [7.849, 5.468, 6.625], [0.665, 1.454, 7.605], [2.781, 8.542, 9.354], [1.004, 3.513, 1.317], [7.502, 8.01, 5.041], [6.554, 0.682, 5.338]], "H": [[0.289, 6.381, 9.105], [4.687, 1.523, 9.096], [9.056, 9.481, 4.992], [7.014, 1.415, 4.672], [3.519, 7.813, 4.947], [3.796, 7.929, 1.558], [4.896, 2.972, 7.531], [0.608, 8.586, 8.595], [0.983, 6.754, 6.169], [9.285, 1.811, 7.846], [1.149, 8.303, 4.561], [9.259, 8.426, 0.433], [6.002, 7.158, 3.559], [8.203, 4.655, 3.744], [8.701, 8.744, 2.018], [2.178, 3.559, 5.898], [4.249, 7.525, 7.876], [3.675, 7.024, 3.396], [5.664, 5.783, 6.936], [8.659, 1.044, 0.215], [8.679, 0.776, 3.135]], "N": [[5.55, 3.076, 0.496], [4.016, 5.392, 9.562], [4.843, 4.563, 5.089], [4.56, 4.986, 2.567], [4.672, 5.969, 6.944], [3.533, 2.682, 3.604], [6.383, 3.246, 3.814]], "Si": [[0.747, 4.09, 7.845], [2.328, 1.407, 4.205], [5.12, 4.726, 0.998], [4.209, 1.646, 2.292], [1.413, 8.422, 2.14], [5.86, 4.903, 3.736], [7.162, 2.601, 2.398], [0.133, 2.959, 2.855], [9.163, 4.258, 0.292], [2.528, 6.007, 0.627], [3.035, 4.398, 3.126], [3.641, 5.019, 7.951], [4.993, 2.821, 4.786], [1.313, 1.93, 0.54], [0.338, 5.717, 2.259]]}}, "run_times": ["melt and quenches on learned NEPs in LAMMPS, and an anneal on PET-MAD-S 1.6, 6 runs (112 to 116 atoms): 5,697 to 7,984 s each on 4 vCPUs (AMD EPYC).", "r²SCAN+rVV10 relaxation in VASP, 6 runs (112 to 116 atoms): 279 to 525 s each on 16 vCPUs (AMD EPYC, Intel Xeon).", "r²SCAN response to a field in VASP, 2 runs (116 atoms): 857 to 1,198 s each on 16 vCPUs (AMD EPYC, Intel Xeon).", "r²SCAN+rVV10 force constants in VASP, 2 runs (116 atoms): 502 to 537 s each on 16 vCPUs (AMD EPYC, Intel Xeon).", "r²SCAN+rVV10 elastic constants in VASP, 6 runs (112 to 116 atoms): 499 to 733 s each on 16 vCPUs (AMD EPYC, Intel Xeon).", "HSE06 levels in VASP, 4 runs (116 atoms): 50 to 87 s each on 16 vCPUs (AMD EPYC, Intel Xeon).", "r²SCAN optical spectrum in VASP, 4 runs (116 atoms): 182 to 810 s each on 16 vCPUs (AMD EPYC, Intel Xeon).", "r²SCAN response to a field in VASP, with no result, 2 runs: 41 to 63 s each on 16 vCPUs (AMD EPYC)."]}